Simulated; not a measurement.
{"series": "The 180° wall on (110), in PbTiO₃, a bulk crystal with a and b held at SrTiO₃'s measured lattice constant (doi:10.1007/s002690000103) and c relaxed, as in an epitaxial film, with a defect at (0.5, 0.5, 0) of the non-polar parent's cell, in a supercell of 220 sites", "what_changes": "the defect", "about": "These values are gathered from the members' own records, and the series may have further members that aren't given here. A pair of members is compared in the methods that have both. The methods disagree on it if two put it in opposite orders, each by more than any stated margin, and it's otherwise too close to tell if one is within that margin. Signs are counted likewise. A percentage is null where the mean size is within the margin. Agreement between methods doesn't show that they're right.", "quantities": [{"quantity": "the defect's binding energy to the wall, in eV", "methods_and_checks": ["Plane-wave PAW DFT at 0 K in the DFT code. The structures are r²SCAN+rVV10's, and the other methods are single points on those. No measured binding energy was found. In cells of 1.5 to 2.25 times the area, those of 54 cases in wurtzites changed on average by 7% of their mean size (one more took another form), three in PbTiO₃ by 27% and nine in HfO₂ by 23%."], "members": [{"member": "a proton bound to O, with a charge of +1", "r²SCAN+rVV10": 0.176, "r²SCAN": 0.178, "PBEsol": 0.158, "LDA": 0.171, "HSE06": 0.182}, {"member": "a vacancy of O, with a charge of +2", "r²SCAN+rVV10": 0.275, "r²SCAN": 0.279, "PBEsol": 0.246, "LDA": 0.26, "HSE06": 0.297}], "agreement": {"margin": 0.02, "all methods": {"on_each_member's_sign": {"agree": 2, "disagree": 0}, "on_each_pair's_order": {"agree": 1, "disagree": 0}}, "r²SCAN against r²SCAN+rVV10": {"on_each_member's_sign": {"agree": 2, "disagree": 0}, "on_each_pair's_order": {"agree": 1, "disagree": 0}, "mean_difference": 0.003, "mean_absolute_difference_as_percent_of_the_mean_size": 1.3, "mean_absolute_difference_in_changes_between_members_as_percent_of_their_mean_size": 2.0}, "PBEsol against r²SCAN+rVV10": {"on_each_member's_sign": {"agree": 2, "disagree": 0}, "on_each_pair's_order": {"agree": 1, "disagree": 0}, "mean_difference": -0.0235, "mean_absolute_difference_as_percent_of_the_mean_size": 10.4, "mean_absolute_difference_in_changes_between_members_as_percent_of_their_mean_size": 11.1}, "LDA against r²SCAN+rVV10": {"on_each_member's_sign": {"agree": 2, "disagree": 0}, "on_each_pair's_order": {"agree": 1, "disagree": 0}, "mean_difference": -0.01, "mean_absolute_difference_as_percent_of_the_mean_size": 4.4, "mean_absolute_difference_in_changes_between_members_as_percent_of_their_mean_size": 10.1}, "HSE06 against r²SCAN+rVV10": {"on_each_member's_sign": {"agree": 2, "disagree": 0}, "on_each_pair's_order": {"agree": 1, "disagree": 0}, "mean_difference": 0.014, "mean_absolute_difference_as_percent_of_the_mean_size": 6.2, "mean_absolute_difference_in_changes_between_members_as_percent_of_their_mean_size": 16.2}}}, {"quantity": "the barrier of the step through the defect, as the mean of its two directions, less the clean wall's, in eV", "methods_and_checks": ["Plane-wave PAW DFT at 0 K in the DFT code. The structures are r²SCAN+rVV10's, and the other methods are single points on those. These barriers are for a periodic cell, and none has been checked against a measurement. In AlN eight defects' effects on one changed by 100% of their mean size, on average, in a cell of twice the area."], "members": [{"member": "a proton bound to O, with a charge of +1", "r²SCAN+rVV10": -0.293, "r²SCAN": -0.303, "PBEsol": -0.284, "LDA": -0.305, "HSE06": -0.351}, {"member": "a vacancy of O, with a charge of +2", "r²SCAN+rVV10": -0.312, "r²SCAN": -0.323, "PBEsol": -0.304, "LDA": -0.327, "HSE06": -0.385}], "agreement": {"margin": 0.02, "all methods": {"on_each_member's_sign": {"agree": 2, "disagree": 0}, "on_each_pair's_order": {"agree": 0, "disagree": 0, "too_close_to_tell": 1}}, "r²SCAN against r²SCAN+rVV10": {"on_each_member's_sign": {"agree": 2, "disagree": 0}, "on_each_pair's_order": {"agree": 0, "disagree": 0, "too_close_to_tell": 1}, "mean_difference": -0.0105, "mean_absolute_difference_as_percent_of_the_mean_size": 3.5, "mean_absolute_difference_in_changes_between_members_as_percent_of_their_mean_size": null}, "PBEsol against r²SCAN+rVV10": {"on_each_member's_sign": {"agree": 2, "disagree": 0}, "on_each_pair's_order": {"agree": 0, "disagree": 0, "too_close_to_tell": 1}, "mean_difference": 0.0085, "mean_absolute_difference_as_percent_of_the_mean_size": 2.8, "mean_absolute_difference_in_changes_between_members_as_percent_of_their_mean_size": null}, "LDA against r²SCAN+rVV10": {"on_each_member's_sign": {"agree": 2, "disagree": 0}, "on_each_pair's_order": {"agree": 0, "disagree": 0, "too_close_to_tell": 1}, "mean_difference": -0.0135, "mean_absolute_difference_as_percent_of_the_mean_size": 4.5, "mean_absolute_difference_in_changes_between_members_as_percent_of_their_mean_size": null}, "HSE06 against r²SCAN+rVV10": {"on_each_member's_sign": {"agree": 2, "disagree": 0}, "on_each_pair's_order": {"agree": 0, "disagree": 0, "too_close_to_tell": 1}, "mean_difference": -0.0655, "mean_absolute_difference_as_percent_of_the_mean_size": 21.7, "mean_absolute_difference_in_changes_between_members_as_percent_of_their_mean_size": null}}}, {"quantity": "the highest climb to pass the defect, in the harder direction, less the clean wall's barrier, in eV", "methods_and_checks": ["Plane-wave PAW DFT at 0 K in the DFT code. The structures are r²SCAN+rVV10's, and the other methods are single points on those. These barriers are for a periodic cell, and none has been checked against a measurement. In AlN eight defects' effects on one changed by 100% of their mean size, on average, in a cell of twice the area."], "members": [{"member": "a proton bound to O, with a charge of +1", "r²SCAN+rVV10": 0.177, "r²SCAN": 0.178, "PBEsol": 0.159, "LDA": 0.171, "HSE06": 0.183}, {"member": "a vacancy of O, with a charge of +2", "r²SCAN+rVV10": 0.276, "r²SCAN": 0.279, "PBEsol": 0.247, "LDA": 0.264, "HSE06": 0.299}], "agreement": {"margin": 0.02, "all methods": {"on_each_member's_sign": {"agree": 2, "disagree": 0}, "on_each_pair's_order": {"agree": 1, "disagree": 0}}, "r²SCAN against r²SCAN+rVV10": {"on_each_member's_sign": {"agree": 2, "disagree": 0}, "on_each_pair's_order": {"agree": 1, "disagree": 0}, "mean_difference": 0.002, "mean_absolute_difference_as_percent_of_the_mean_size": 0.9, "mean_absolute_difference_in_changes_between_members_as_percent_of_their_mean_size": 2.0}, "PBEsol against r²SCAN+rVV10": {"on_each_member's_sign": {"agree": 2, "disagree": 0}, "on_each_pair's_order": {"agree": 1, "disagree": 0}, "mean_difference": -0.0235, "mean_absolute_difference_as_percent_of_the_mean_size": 10.4, "mean_absolute_difference_in_changes_between_members_as_percent_of_their_mean_size": 11.1}, "LDA against r²SCAN+rVV10": {"on_each_member's_sign": {"agree": 2, "disagree": 0}, "on_each_pair's_order": {"agree": 1, "disagree": 0}, "mean_difference": -0.009, "mean_absolute_difference_as_percent_of_the_mean_size": 4.0, "mean_absolute_difference_in_changes_between_members_as_percent_of_their_mean_size": 6.1}, "HSE06 against r²SCAN+rVV10": {"on_each_member's_sign": {"agree": 2, "disagree": 0}, "on_each_pair's_order": {"agree": 1, "disagree": 0}, "mean_difference": 0.0145, "mean_absolute_difference_as_percent_of_the_mean_size": 6.4, "mean_absolute_difference_in_changes_between_members_as_percent_of_their_mean_size": 17.2}}}]}